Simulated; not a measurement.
{"formula": "Rb2InNpBr6", "space_group": "P2_1/c", "property": "effective masses", "method": {"name": "r²SCAN+rVV10 without spin–orbit coupling or phonons, as the bare bands' conductivity masses, averaged over each edge's carriers at 300 K", "program": "The DFT code and BoltzTraP2 26.3.1"}, "notes": ["A carrier's mass is the harmonic mean over directions.", "The distance to the next band is the least at one k-point, among the states within 0.1 eV of the edge.", "A density-of-states mass is that of one band with both spins which would hold as many carriers.", "Spin–orbit coupling splits a degenerate valence top, and can make the holes' density-of-states mass lighter.", "The moments are held in their order, which a real crystal may have lost at 300 K. Another order, even of nearly the same energy, can halve or double a heavy mass.", "Values are capped at 50 mₑ. A heavier mass is only rough, and the interpolation's noise can make it far too light.", "In reality an actinide's 5f bands are much changed by spin–orbit coupling and by correlation, which are left out, so the figures for any edge that is made of them are only a rough guide.", "Coordinates of k are in the reciprocal axes of the conventional cell.", "The remaining notes are on the crystal's structure and ground state.", "A partly filled 5f shell has several states in r²SCAN, and a calculation can end in one that is up to 0.1 eV per atom above the lowest, with another gap and another ranking of the magnetic orders.", "The ground state's moments on neptunium are the spins alone, without the orbital moments that spin–orbit coupling brings. The real moments on neptunium, and their order, may be quite different, or they may vanish.", "r²SCAN puts the filled 5f levels of neptunium too high and the empty ones too low, so the real gap may be much wider than r²SCAN's, as it was by 1.5 to 2 eV in our tests of three dioxides.", "With spin–orbit coupling a gap in r²SCAN+rVV10 is usually too narrow, so it needn't be nearer the real one than the gap without.", "r²SCAN+rVV10 can choose the wrong magnetic order, or give one to a crystal that really has none."], "caution": "Some of these results are doubtful; see the notes after them.", "structure": {"cell": {"a": 7.6, "b": 8.713, "c": 13.258, "beta": 121.63}, "sites": [["Rb", "4e", 0.2036, 0.0956, 0.7504], ["In", "2a", 0, 0, 0], ["Np", "2d", 0.5, 0, 0.5], ["Br", "4e", 0.1323, 0.1687, 0.4467], ["Br", "4e", 0.2825, 0.7091, 0.4372], ["Br", "4e", 0.392, 0.0493, 0.2592]], "relaxed_in": "r²SCAN+rVV10", "starting_structure": "a calculated one from the Alexandria database"}, "values": {"electron_mass_mₑ": "over 50", "electron_masses_by_direction_mₑ": {"along b": "over 50", "at 11° from a": "over 50", "at 11° from the normal to the ab plane": "over 50"}, "electron_density_of_states_mass_mₑ": 16, "effective_density_of_conduction_states_at_300_K_per_cm3": 1.6e+21, "conduction_bottom_at": "zone-boundary point k = (0.5, 0.5, −0.5)", "distance_to_the_next_conduction_band_of_its_spin_eV": 0.0, "distance_to_the_conduction_bottom_of_the_other_spin_eV": 0.76, "hole_mass_mₑ": 3.7, "hole_masses_by_direction_mₑ": {"at 2° from a": 2.7, "along b": 3.0, "at 2° from the normal to the ab plane": 8.8}, "hole_density_of_states_mass_mₑ": 2.5, "effective_density_of_valence_states_at_300_K_per_cm3": 1e+20, "valence_top_at": "zone-boundary point k = (0, 0.5, 0.5)", "distance_to_the_next_valence_band_of_its_spin_eV": 0.0, "distance_to_the_valence_top_of_the_other_spin_eV": 0.91}, "ground_state": {"method": "r²SCAN+rVV10", "program": "dft", "energy_above_hull_meV_per_atom": 52, "magnetic_order": "ferromagnetic", "kind_of_order_is_decided_in_this_method": false}, "notes_on_the_results": {"notes": ["Electrons, whose edge lies at the zone-boundary point k = (0.5, 0.5, −0.5): 110 mₑ along b, 120 at 11° from a and 290 at 11° from the normal to the ab plane, with a harmonic mean of 150. Their density-of-states mass, that of one band with both spins which would hold as many carriers as all their valleys do, is 15.9 mₑ. Two bands of one spin meet at the edge, to within 5 meV. The other spin's edge lies about 0.76 eV higher.", "Two bands of one spin meet at the valence top, to within 5 meV.", "HSE06 puts the conduction bottom at zone-boundary point k = (0.5, 0, 0), so the electrons' masses may differ from these.", "The gap of these bands, 1.80 eV, is well under HSE06's, 3.33, so their edges may be other states than the real ones, or have other shapes.", "The remaining notes are on the crystal's structure and ground state.", "The magnetic order is undecided, since the lowest states are too close to rank with confidence. The spins lie 7.6 Å or more apart and hardly couple, so they would be paramagnetic at all but the lowest temperatures."], "on_the_method": {"known_error": "We have no test on magnets or on bands as narrow as its electrons' and holes', whose masses depend strongly on the functional, and whose real carriers often hop as small polarons."}}, "run_times": {"this_property": ["r²SCAN+rVV10 single point with band energies, 5 runs (20 atoms, 60 k-points, spin-polarised): from 2.3 min (bands at 26 k-points) to 7.8 min (bands at 320 k-points) on 16 vCPUs, summing to 23 min.", "BoltzTraP2, band interpolation and Boltzmann transport (20 atoms, 14 bands, 220 irreducible k-points): 3 s on 4 vCPUs (AMD EPYC).", "Together these used 6.2 vCPU-hours."]}}